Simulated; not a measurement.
{"series": "Exchange of hydroxide, oxide or water for C₂H₄O₂, to give Si(IV) with 1 × acetate, at a net charge of q", "what_changes": "the net charge q, by protons", "about": "These values are gathered from the members' own records, and the series may have further members that aren't given here. A pair of members is compared in the methods that have both. The methods disagree on it if two put it in opposite orders, each by more than any stated margin, and it's otherwise too close to tell if one is within that margin. Signs are counted likewise. A percentage is null where the mean size is within the margin. Agreement between methods doesn't show that they're right.", "quantities": [{"quantity": "log₁₀ K of exchange, with 12 outer waters", "methods_and_checks": ["Single points in def2-TZVPD and SMD water, with any CCSD(T) in a local approximation (DLPNO) and near its basis limit, on B3LYP-D4's structures and vibrations of the lowest forms that a learned potential proposed, at 25 °C. Any CCSD(T) has ωB97M-V's outer waters. All methods share their arrangements, which scatter by about 6 kJ/mol a solute, so small differences between members may be chance. We found too few measured constants of this sort to check it. As a rough guide, this is the check of our binding constants. Against 553 binding constants that were measured, or follow from measured constants, ωB97M-V's values with 12 outer waters were 2.5 powers of ten off on average (50% of their mean size), with a mean error of +1.8."], "members": [{"member": "q = 0", "note": "[Si(OH)₄] + C₂H₄O₂ ⇌ [Si(C₂H₃O₂)(OH)₃] + H₂O.", "ωB97M-V": -2.9, "PBE0-D3(BJ)": -3.2, "r²SCAN-D4": -3.5, "CCSD(T)": -2.8}, {"member": "q = −1", "note": "[SiO(OH)₃]⁻ + C₂H₄O₂ ⇌ [Si(C₂H₃O₂)(OH)₄]⁻.", "ωB97M-V": -1.5, "PBE0-D3(BJ)": -3.9, "r²SCAN-D4": -3.6, "CCSD(T)": -1.8}, {"member": "q = −2", "note": "[SiO₂(OH)₂]²⁻ + C₂H₄O₂ ⇌ [SiO₂(C₂H₃O₂)(OH)]²⁻ + H₂O.", "ωB97M-V": 0.1, "PBE0-D3(BJ)": -1.0, "r²SCAN-D4": -1.3, "CCSD(T)": -0.2}], "agreement": {"margin": 0.5, "all methods": {"on_each_member's_sign": {"agree": 2, "disagree": 0, "too_close_to_tell": 1}, "on_each_pair's_order": {"agree": 2, "disagree": 1}}, "PBE0-D3(BJ) against ωB97M-V": {"on_each_member's_sign": {"agree": 2, "disagree": 0, "too_close_to_tell": 1}, "on_each_pair's_order": {"agree": 2, "disagree": 1}, "mean_difference": -1.27, "mean_absolute_difference_as_percent_of_the_mean_size": 84.4, "mean_absolute_difference_in_changes_between_members_as_percent_of_their_mean_size": 70.0}, "r²SCAN-D4 against ωB97M-V": {"on_each_member's_sign": {"agree": 2, "disagree": 0, "too_close_to_tell": 1}, "on_each_pair's_order": {"agree": 2, "disagree": 0, "too_close_to_tell": 1}, "mean_difference": -1.37, "mean_absolute_difference_as_percent_of_the_mean_size": 91.1, "mean_absolute_difference_in_changes_between_members_as_percent_of_their_mean_size": 50.0}, "CCSD(T) against ωB97M-V": {"on_each_member's_sign": {"agree": 2, "disagree": 0, "too_close_to_tell": 1}, "on_each_pair's_order": {"agree": 3, "disagree": 0}, "mean_difference": -0.167, "mean_absolute_difference_as_percent_of_the_mean_size": 15.6, "mean_absolute_difference_in_changes_between_members_as_percent_of_their_mean_size": 13.3}}}, {"quantity": "log₁₀ K of exchange, with no outer waters", "methods_and_checks": ["Single points in def2-TZVPD and SMD water, with any CCSD(T) in a local approximation (DLPNO) and near its basis limit, on B3LYP-D4's structures and vibrations of the lowest forms that a learned potential proposed, at 25 °C. Each species' form was chosen by ωB97M-V, allowing for outer waters, and so needn't be its lowest without them, or in another method. We found too few measured constants of this sort to check it. As a rough guide, this is the check of our binding constants. Against 553 binding constants that were measured, or follow from measured constants, ωB97M-V's values with no outer waters were 9.3 powers of ten off on average (185% of their mean size), with a mean error of +9.3."], "members": [{"member": "q = 0", "note": "[Si(OH)₄] + C₂H₄O₂ ⇌ [Si(C₂H₃O₂)(OH)₃] + H₂O.", "ωB97M-V": -3.3, "PBE0-D3(BJ)": -3.6, "r²SCAN-D4": -3.5, "LC-ωPBE-D3(BJ)": -3.4, "CCSD(T)": -3.3}, {"member": "q = −1", "note": "[SiO(OH)₃]⁻ + C₂H₄O₂ ⇌ [Si(C₂H₃O₂)(OH)₄]⁻.", "ωB97M-V": 1.0, "PBE0-D3(BJ)": 0.9, "r²SCAN-D4": 1.6, "LC-ωPBE-D3(BJ)": 0.8, "CCSD(T)": 0.7}, {"member": "q = −2", "note": "[SiO₂(OH)₂]²⁻ + C₂H₄O₂ ⇌ [SiO₂(C₂H₃O₂)(OH)]²⁻ + H₂O.", "ωB97M-V": 0.1, "PBE0-D3(BJ)": 0.2, "r²SCAN-D4": 0.2, "LC-ωPBE-D3(BJ)": 0.2, "CCSD(T)": -0.2}], "agreement": {"margin": 0.5, "all methods": {"on_each_member's_sign": {"agree": 2, "disagree": 0, "too_close_to_tell": 1}, "on_each_pair's_order": {"agree": 3, "disagree": 0}}, "PBE0-D3(BJ) against ωB97M-V": {"on_each_member's_sign": {"agree": 2, "disagree": 0, "too_close_to_tell": 1}, "on_each_pair's_order": {"agree": 3, "disagree": 0}, "mean_difference": -0.1, "mean_absolute_difference_as_percent_of_the_mean_size": 11.4, "mean_absolute_difference_in_changes_between_members_as_percent_of_their_mean_size": 9.3}, "r²SCAN-D4 against ωB97M-V": {"on_each_member's_sign": {"agree": 2, "disagree": 0, "too_close_to_tell": 1}, "on_each_pair's_order": {"agree": 3, "disagree": 0}, "mean_difference": 0.167, "mean_absolute_difference_as_percent_of_the_mean_size": 20.5, "mean_absolute_difference_in_changes_between_members_as_percent_of_their_mean_size": 18.6}, "LC-ωPBE-D3(BJ) against ωB97M-V": {"on_each_member's_sign": {"agree": 2, "disagree": 0, "too_close_to_tell": 1}, "on_each_pair's_order": {"agree": 3, "disagree": 0}, "mean_difference": -0.0667, "mean_absolute_difference_as_percent_of_the_mean_size": 9.1, "mean_absolute_difference_in_changes_between_members_as_percent_of_their_mean_size": 7.0}, "CCSD(T) against ωB97M-V": {"on_each_member's_sign": {"agree": 2, "disagree": 0, "too_close_to_tell": 1}, "on_each_pair's_order": {"agree": 3, "disagree": 0}, "mean_difference": -0.2, "mean_absolute_difference_as_percent_of_the_mean_size": 13.6, "mean_absolute_difference_in_changes_between_members_as_percent_of_their_mean_size": 7.0}}}, {"quantity": "the product's shortest bond from the centre to that ligand, in Å", "methods_and_checks": ["B3LYP-D4 in C-PCM water, with no outer waters. Each species' form was chosen by ωB97M-V, allowing for outer waters, and so needn't be its lowest without them, or in another method."], "members": [{"member": "q = 0", "note": "In [Si(C₂H₃O₂)(OH)₃].", "B3LYP-D4": 1.681}, {"member": "q = −1", "note": "In [Si(C₂H₃O₂)(OH)₄]⁻.", "B3LYP-D4": 1.935}, {"member": "q = −2", "note": "In [SiO₂(C₂H₃O₂)(OH)]²⁻.", "B3LYP-D4": 1.784}]}]}